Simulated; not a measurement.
{"formula": "Mo3SeBr7", "space_group": "P3m1", "property": "refractive index and optical absorption", "method": {"name": "r²SCAN+U+rVV10 by independent particles, moved to HSE06's gap, without excitons, local fields, phonons or spin–orbit coupling", "program": "dft", "known_error": "We have no test on magnets, and in our tests on 54 other crystals with direct gaps over 1.2 eV, it missed the refractive index measured below the gap by 3% on average."}, "notes": ["In a magnet one shift for all transitions is crude, and those within an ion's own shell, which colour many such crystals, are missing. Local fields would lower the index and the absorption most for light polarised perpendicular to its layers. In our tests on four layered semiconductors, that index less the one within the layers was 0.2 to 0.6 too high, so a large birefringence may be half the real one, and a small one many times too small or of the wrong sign.", "The onsets share the error of HSE06's gap. In our one test on a magnet of a 4d or 5d metal HSE06's gap was about 2 eV wider than the measured one, and in 44 magnetic insulators of 3d metals it missed by 0.7 eV on average.", "The remaining notes are on the crystal's structure and ground state.", "r²SCAN+U+rVV10 can choose the wrong magnetic order, or give one to a crystal that really has none."], "caution": "The crystal's structure or ground state is in some doubt; see the notes after the results.", "structure": {"cell": {"a": 7.632, "c": 6.128}, "sites": [["Mo", "3d", 0.1636, 0.8364, 0], ["Se", "1a", 0, 0, 0.2316], ["Br", "1b", "1/3", "2/3", 0.7426], ["Br", "3d", 0.4965, 0.5035, 0.2365], ["Br", "3d", 0.837, 0.163, 0.754]], "relaxed_in": "r²SCAN+U+rVV10 (U = 2.7 eV on Mo)", "starting_structure": "a calculated one, made by putting other elements into a structure from the Materials Project or the Crystallography Open Database and relaxing it with the learned potential PET-OMat"}, "values": {"refractive_index_at_long_wavelengths": 2.25, "electronic_permittivity": 5.08, "refractive_index_at_589_nm": 2.4, "refractive_index_at_589_nm_by_polarisation": {"across c": 2.45, "along c": 2.31}, "birefringence_at_long_wavelengths": 0.109, "birefringence_at_589_nm": 0.135, "abbe_number": null, "onset_of_direct_absorption_at_1_per_μm_eV": 2.73, "onset_above_band_gap_eV": 0.67, "onset_of_direct_absorption_at_10_per_μm_eV": 3.31, "direct_absorption_at_589_nm_per_μm": 0, "efficiency_of_an_ideal_solar_cell_0.5_μm_thick_by_direct_absorption_percent": 5.9}, "ground_state": {"method": "r²SCAN+U+rVV10", "program": "dft", "energy_above_hull_meV_per_atom": 11, "magnetic_order": "ferromagnetic", "kind_of_order_is_decided_in_this_method": false}, "notes_on_the_results": {"notes": ["Every transition is moved up by 0.29 eV, which makes the least direct gap 2.68 eV, as in HSE06. The band gap in HSE06 is 2.06 eV, and without a phonon or the flip of a spin nothing is absorbed between the two.", "The transition across r²SCAN+U+rVV10's least direct gap, at L, is weak: its Kane energy 2|p|²/m is 0.12 eV, as a mean over polarisations (0.16 across c and 0.03 along c). The first transition at that point whose mean Kane energy is 1 eV or more lies 1.47 eV higher.", "The polarisations' onsets lie close together: their spread, from where one reaches 1 per μm to where all do, is 0.01 eV.", "Up to 10 eV, the mean ε₂, smoothed by 0.1 eV, has a peak of 6.0 at 5.0 eV.", "The mean index rises by 0.1556 from 656 to 486 nm, for an Abbe number of 9.0, which doesn't count, since the crystal absorbs at or near those wavelengths.", "Sunlight (AM1.5G) offers 13.2 mA/cm² above the band gap of 2.06 eV, of which a film 500 nm thick on a mirror, with no reflection at its front, absorbs 3.7 by direct transitions. With only the radiative loss of a perfect absorber with that gap, a film's efficiency would be 5.9%.", "The remaining notes are on the crystal's structure and ground state.", "The crystal's relaxation moved far from the starting structure.", "The magnetic order is undecided, since the runs disagree on how the lowest states rank.", "A U works against bonds between atoms of Mo or W, and favours moments in their place. In this crystal, atoms of Mo or W have moments, and their polyhedra share edges or faces. Not all such neighbours really bond. But if these do, their moments, their couplings and the gap may be false, and a form with shorter bonds may be more stable.", "The gap in r²SCAN+U+rVV10 may be too narrow, but a U on Mo or W can also open a gap in a crystal that is really a metal."]}, "run_times": {"this_property": ["HSE06 single point with band energies (11 atoms, 36 k-points, bands at 2 k-points, spin-polarised): 45 s on 16 vCPUs (Intel Xeon).", "PBEsol+U single point (11 atoms, 9 k-points, spin-polarised): 12 s on 4 vCPUs (Intel Xeon).", "HSE06 single point (11 atoms, 36 k-points, spin-polarised): 34 s on 16 vCPUs (Intel Xeon).", "r²SCAN+U+rVV10 single point with independent-particle optics (11 atoms, 162 k-points, 129 bands, k·p interpolation between the k-points, spin-polarised): 65 s on 16 vCPUs (Intel Xeon).", "r²SCAN+U+rVV10 single point with independent-particle optics (11 atoms, 162 k-points, 1 k-point for the optics, 36 empty bands, spin-polarised): 46 s on 16 vCPUs (Intel Xeon).", "Together these used 51 vCPU-minutes."]}}